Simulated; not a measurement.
{"step": "Zr(N(CH3)2)* + H* → Zr* + HN(CH3)2*", "face": "D0₂₃-ZrAl₃(110)", "about": "Part of a network of reactions for the thermal atomic layer deposition of ZrAl3 on itself. The slab was cut from the crystal at rev-vdW-DF2's lattice (a = 4.007, c = 17.296 Å), and is 8.6 Å thick, with its lowest 57% of atoms held and Al outermost. In rev-vdW-DF2 it had the lowest surface energy of 26 endings of 5 low-index faces that aren't polar, each in its smallest cell, at chemical potentials midway between those of the film's equilibria with its two neighbouring solids. In rev-vdW-DF2's tests of this slab with Cl, CO and an adatom, a finer k-mesh than the energies' moved an energy of adsorption by up to 0.03 eV (1.9%), a wider cell (where the site was the same) by 0.01 eV (0.7%), and more held layers by 0.05 eV (3.6%), where the percentages are of those energies' mean size. The film is taken to be this form of the crystal, though it may grow in another, or be amorphous.", "method": "Plane-wave PAW DFT in our DFT code. rev-vdW-DF2 made the structures and vibrations, from starts that learned potentials proposed, and r²SCAN+rVV10, optB88-vdW and RPBE are single points on those structures. optB88-vdW is close kin to rev-vdW-DF2, so their agreement shows little, and RPBE has no dispersion, so it binds large fragments too weakly. A star marks what is adsorbed. Each fragment is alone in its cell on a clean face, where a film that grows is crowded and rough. Energies are electronic, with no zero-point energy unless they say so. The slab is Al66Zr18, with its lowest 48 atoms held, in a cell of 1.47 nm² by 27.5 Å, with a dipole correction. Its k-mesh is 2×2 shifted for structures and 3×3 shifted for energies, which are extrapolated from a Gaussian smearing of 0.2 eV. Each energy had a search for lower electronic states. rev-vdW-DF2's also tested for a magnet, and the other methods have spin only where it found one. Wavenumbers are with the slab held still, so by the reduced mass the stretch of a bond to one of its atoms is too low, by up to about half where that atom is much the lighter. Reactants and products are each at their lowest found, and apart, from runs that aren't among those timed here. Atoms count as bonded within 1.22 times the sum of their covalent radii plus 0.1 Å, and hollows of different stacking aren't told apart.", "search": "The learned potential PET-MAD began 18 scans and 40 guesses with the bonds half made, and refined the lowest, which it also tried at 24 other places. Another learned potential climbed from 32 copies of the lowest tops. DFT tried 3 of the lowest paths, and a lower one may exist. Moves between sites and conformers are taken to be faster than the step. One calculator jumped between all these structures, which is the likely cause of any warning on its trajectory's energy.", "known_errors": ["Against 15 barriers of small molecules on Ru, Rh, Ir and NiAl, derived from measurements (three are those of functionals that match molecular beams, one of them RPBE), the mean absolute error was 0.41 eV (46% of the mean size) in rev-vdW-DF2, 0.50 (55%) in r²SCAN+rVV10, 0.35 (39%) in optB88-vdW and 0.16 (18%) in RPBE. On average rev-vdW-DF2 put the 7 from the gas 0.56 eV (77%) too low, the 5 splittings on the surface 0.29 eV (31%) too low and the 3 recombinations 0.28 eV (22%) too high. In rev-vdW-DF2, 29 differences between them of over 0.2 eV (0.87 on average) were 58% off, and 86% had the right sign. So rev-vdW-DF2 missed our pass mark (0.2 eV and 25%, with differences under 50% off and 85% right in sign). RPBE met it. Trends between faces are barely tested. No measured case had a halogen, a precursor or a large ligand, or was on Mo or a silicide.", "In all 26 whole reactions that were checked against tabulated enthalpies (of metal halides, carbonyls and RuO₄), all four methods put the way from the gaseous precursor to the film too far uphill, by a mean 1.6 to 1.9 eV a molecule (47% to 57% of the mean size). Their spread doesn't show this error, and how it's shared among the steps is unknown.", "A random 162 steps were searched again on PET-MAD alone, about three times as hard and from another seed. In rev-vdW-DF2 its top was over 0.1 eV lower (about 14% of a typical barrier) in 24, and that much higher in 11. Only 10 of the lower ones were converged saddles that lead to the products, and those were at most 0.5 eV lower.", "As a test of the program alone, VASP made r²SCAN+rVV10 single points on the same structures for 1099 steps of smaller fragments without spin. Its barriers differed from our DFT code's by a mean 0.004 eV (0.6% of their mean size), and by at most 0.03."], "outcome": "The top is a saddle that was converged on DFT's forces, with a negative curvature along its mode. DFT relaxations from its two sides gave the structures before and after it. Those could stop at 0.05 eV/Å, so either may be a shelf and no true minimum.", "top_above_the_reactants_eV": {"rev-vdW-DF2": 2.08, "r²SCAN+rVV10": 2.22, "optB88-vdW": 2.17, "RPBE": 2.51, "range": "0.43 eV, 19% of their mean size (0.14 eV without RPBE)"}, "reaction_energy_eV": {"rev-vdW-DF2": 0.62, "r²SCAN+rVV10": 0.58, "optB88-vdW": 0.66, "RPBE": 0.72, "range": "0.14 eV, 22% of their mean size (0.08 eV without RPBE)", "signs": "agree"}, "rates": {"about": "By transition-state theory, at kT/h over the highest in free energy of the top and the two sides, with no tunnelling, diffusion or count of equivalent paths. Where two fragments meet, a constant is per site, and is to be multiplied by both coverages. The adsorbate's atoms vibrate harmonically on a rigid slab, with imaginary modes and those under 50 cm⁻¹ raised to that, which understates the entropy of what is loosely bound.", "°C": [200, 300, 400], "forward": {"rev-vdW-DF2_zero_point_change_to_the_top_eV": 0.01, "rev-vdW-DF2_prefactor_over_the_top_at_300_°C_per_s": "8.4e+11", "log10_rate_constant_per_s": {"rev-vdW-DF2": [-10.4, -6.5, -3.7], "r²SCAN+rVV10": [-11.8, -7.6, -4.7], "optB88-vdW": [-11.3, -7.2, -4.3], "RPBE": [-14.9, -10.2, -6.9], "range": [4.5, 3.7, 3.2], "range_without_RPBE": [1.4, 1.1, 1.0]}}, "backward": {"rev-vdW-DF2_zero_point_change_to_the_top_eV": -0.22, "rev-vdW-DF2_prefactor_over_the_top_at_300_°C_per_s": "2.1e+12", "log10_rate_constant_per_s": {"rev-vdW-DF2": [-1.0, 1.4, 3.1], "r²SCAN+rVV10": [-2.8, -0.1, 1.8], "optB88-vdW": [-1.5, 1.0, 2.7], "RPBE": [-4.5, -1.5, 0.6], "range": [3.5, 2.9, 2.5], "range_without_RPBE": [1.8, 1.5, 1.3]}}}, "in_rev-vdW-DF2": {"apart": {"Zr(N(CH3)2)*": "Zr to 5 Al", "H*": "H to 2 Al", "Zr*": "Zr to 5 Al and 2 Zr", "HN(CH3)2*": "N to 1 Al"}, "along_the_path": {"before": {"eV_against_the_top_on_the_structures_mesh": -1.91, "parting_Zr1–N6_Å": 2.2, "forming_N6–H11_Å": 2.75, "bonded": "Zr to 4 Al and 1 Zr; N to 1 Al; H to 1 Al"}, "top": {"eV_against_the_top_on_the_structures_mesh": 0.0, "parting_Zr1–N6_Å": 2.52, "forming_N6–H11_Å": 1.27, "bonded": "Zr to 4 Al and 1 Zr; N to 1 Al"}, "after": {"eV_against_the_top_on_the_structures_mesh": -0.36, "parting_Zr1–N6_Å": 3.24, "forming_N6–H11_Å": 1.03, "bonded": "Zr to 5 Al and 1 Zr; N to 1 Al"}}, "at_the_top": {"bonds_to_the_slab_Å": {"Zr1–Zr(s)": [2.78], "Zr1–Al(s)": [2.86, 2.86, 2.94, 3.02], "N6–Al(s)": [2.11]}, "own_bonds_Å": {"Zr1–C2": 2.76, "Zr1–H3": 2.32, "Zr1–N6": 2.52, "C2–N6": 1.48, "N6–C7": 1.48, "Zr1–H11": 2.03, "N6–H11": 1.27}, "bader_charge_e": 0.11, "bader_charges_e": {"Zr1": 0.67, "C2": 0.25, "N6": -1.2, "C7": 0.28}, "work_function_eV": {"clean": 4.21, "with_it": 3.47}, "d_band_centre_of_the_bonded_atoms_when_clean_eV": 1.24, "largest_move_of_a_slab_atom_Å": 0.22, "wavenumbers_cm-1": "1124i 75 82 117 135 162 167 211 226 242 295 363 448 846 855 1019 1052 1088 1130 1191 1370 1382 1407 1425 1432 1490 1592 2688 2908 2911 2967 2989 3010", "structure_Å": "Zr1 0.00 0.00 1.20; C2 -2.24 -0.65 2.69; H3 -1.54 -1.40 2.24; H4 -3.21 -1.18 2.68; H5 -1.95 -0.44 3.73; N6 -2.35 0.58 1.88; C7 -3.27 1.54 2.54; H8 -2.96 1.72 3.58; H9 -3.25 2.49 1.98; H10 -4.30 1.14 2.51; H11 -1.39 1.39 1.70; Zr(s) -0.02 -0.20 -1.57; Al(s) 2.55 -0.67 0.11; Al(s) 0.52 -2.66 0.07; Al(s) -2.66 0.33 -0.19; Al(s) -0.56 2.47 -0.12"}}, "run_times": ["a search for a fragment's poses with the learned potential PET-MAD (94 atoms): 922 s on 16 vCPUs (Intel Xeon).", "a search for a step's saddles with the learned potential PET-MAD (95 atoms): 2,915 s on 16 vCPUs (Intel Xeon).", "rev-vdW-DF2 search for a saddle and its ends in our DFT code, with the learned potential PET-MAD choosing the steps, 2 runs (95 atoms): 604 to 947 s each on 16 vCPUs (AMD EPYC, Intel Xeon).", "rev-vdW-DF2 relaxation of a slab in our DFT code (84 atoms): 34 s on 16 vCPUs (Intel Xeon).", "rev-vdW-DF2 single point on a slab in our DFT code, with a search for lower electronic states, 3 runs (84 to 95 atoms): 20 to 530 s each on 16 vCPUs (AMD EPYC, Intel Xeon).", "r²SCAN+rVV10 single point on a slab in our DFT code, with a search for lower electronic states, 2 runs (84 to 95 atoms): 112 to 491 s each on 16 vCPUs (AMD EPYC, Intel Xeon).", "optB88-vdW single point on a slab in our DFT code, with a search for lower electronic states, 2 runs (84 to 95 atoms): 40 to 71 s each on 16 vCPUs (AMD EPYC).", "RPBE single point on a slab in our DFT code, with a search for lower electronic states, 2 runs (84 to 95 atoms): 30 to 88 s each on 16 vCPUs (AMD EPYC, Intel Xeon).", "searches for saddles and their ends with a learned potential, and not DFT (95 atoms): 48 s on one shared H100.", "rev-vdW-DF2 force constants of an adsorbate by finite differences in our DFT code, 2 runs (95 atoms): 899 to 980 s each on 16 vCPUs (Intel Xeon)."]}